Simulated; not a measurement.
{"material": "amorphous Al₆₃Si₂₂B₁₅ oxide", "family": "silicate glasses and oxynitrides", "design": {"base": "Al", "second": "Si", "second_percent": 22, "third": "B", "third_percent": 15, "fourth": null, "fourth_percent": 0, "nitrogen": 0}, "nominal_atomic_percent": {"Al": 24.14, "B": 5.75, "O": 61.69, "Si": 8.43}, "method": "One cell of this glass, which learned potentials quenched from the melt and DFT then relaxed. One cell's values scatter about the glass's. Springs kept the hot anions from pairing. So fast a quench leaves more disorder than a real glass has, and the composition may really crystallise or unmix. VASP then calculated the cells in r²SCAN+rVV10 at one k-point, without spin. A cell counts as relaxed if no force is over 0.15 eV/Å. A learned potential proposes how the ions follow a strain or a field, and directions in which it slides are pinned. That can leave one cell's modulus a fifth too high. The moduli are Voigt's averages, an upper bound. Neighbours are counted within 1.32 times the cation's usual distance to its three nearest anions, and their means are over the cations. The mean bond length averages each kind of bond's median. The formation energy is from the elements' crystals and molecules, whose runs had their own cutoff and k-meshes, with no correction. The electrons' responses are plain r²SCAN's. The spectrum is of independent electrons on a finer mesh, with the empty bands raised by HSE06's shift. Tauc's line is fitted where α is 30,000 to 200,000 per cm, and no gap is given where it ends well below the cells' lowest transitions. The index is at 633 nm, from ε∞ in a finite field, with that spectrum's dispersion.", "check_against_measurements": {"summary": "Against measurements on dense films and bulk glasses of oxides and oxynitrides, this method's mean error, and its root-mean-square error in a change, were: density 1% low and 5% (45 cases); Young's modulus 18% low and 21% (29 cases); index 1% high and 3% (34 cases); dielectric constant κ 3% low and 37% (76 cases); Tauc gap 13% low and 23% (31 cases, and 1 with no value). Over amorphous materials of all sorts, they were 1% high and 2% for 50 bond lengths, and 1% high and 13% for 53 coordination numbers. No formation energy or thermal conductivity was compared.", "properties": {"density": {"bar": "met", "least_change_taken_as_resolved": "12%"}, "Young's modulus": {"bar": "missed, with an error in a change of 21% (23% among films), against a bar of 11% and 64% for predicting no change", "least_change_taken_as_resolved": "26%"}, "refractive index": {"bar": "missed, with an error in a change of 4.1% among films, against a bar of 3.5% and 19% for predicting no change", "least_change_taken_as_resolved": "7%"}, "dielectric constant κ": {"bar": "missed, with an error in a change of 37% (45% among films), against a bar of 15% and 90% for predicting no change", "least_change_taken_as_resolved": "45%"}, "Tauc gap": {"bar": "missed, with an error in a change of 23%, against a bar of 9% and 39% for predicting no change", "least_change_taken_as_resolved": "26%"}, "mean bond length": {"bar": "missed, with an error in a change of 2.7% among films, against a bar of 2% and 22% for predicting no change", "least_change_taken_as_resolved": "4%"}, "mean coordination number": {"bar": "missed, with an error in a change of 13% (15% among films), against a bar of 10% and 69% for predicting no change", "least_change_taken_as_resolved": "17%"}}}, "atoms_in_the_cell": {"Al": 24, "B": 6, "O": 61, "Si": 8}, "density_g_per_cm3": 2.797, "youngs_modulus_gpa": 110.075, "mean_coordination": 4.158, "mean_bond_length_angstrom": 1.713, "formation_energy_ev_per_atom": -3.029, "static_dielectric_constant": 6.275, "refractive_index": 1.608, "tauc_gap_ev": 6.051, "bulk_modulus_gpa": 80.572, "shear_modulus_gpa": 43.258, "electronic_dielectric_constant": 2.554, "hse06_gap_between_levels_at_gamma_ev": 5.852, "failures": [], "structure_from_the_learned_potential": {"cubic_cell_side_angstrom": 10.453, "positions_angstrom": {"Al": [[3.409, 6.832, 0.107], [6.417, 5.785, 5.9], [4.66, 9.758, 6.546], [7.472, 8.721, 7.934], [8.134, 3.362, 6.591], [0.053, 4.25, 7.822], [7.215, 0.331, 0.041], [2.61, 4.831, 8.799], [10.055, 9.395, 4.352], [8.049, 5.511, 8.535], [4.106, 5.552, 3.99], [6.54, 1.249, 8.171], [9.78, 3.918, 4.241], [0.677, 3.763, 0.54], [9.399, 1.412, 2.07], [2.265, 7.982, 2.968], [2.11, 8.129, 8.159], [9.921, 7.405, 6.689], [6.758, 3.915, 3.578], [9.059, 9.255, 1.278], [9.729, 1.255, 6.761], [2.52, 8.287, 5.519], [1.079, 1.462, 4.266], [8.401, 3.172, 10.086]], "B": [[3.932, 4.304, 1.176], [4.042, 1.261, 8.452], [4.146, 5.017, 6.704], [10.044, 6.591, 3.848], [7.283, 5.207, 1.05], [4.732, 1.89, 0.457]], "O": [[4.919, 1.731, 9.383], [9.29, 5.528, 3.628], [7.377, 1.919, 9.572], [7.831, 1.63, 6.941], [4.84, 6.158, 6.546], [9.846, 10.005, 2.67], [9.873, 7.888, 0.644], [5.907, 8.097, 4.107], [1.171, 0.957, 0.267], [9.925, 7.487, 4.881], [0.219, 5.4, 0.792], [1.119, 3.94, 9.281], [0.109, 1.034, 8.254], [7.117, 4.736, 7.151], [1.47, 9.343, 9.164], [3.95, 9.565, 4.96], [2.728, 1.093, 8.499], [2.537, 6.667, 8.998], [4.933, 7.653, 10.384], [6.338, 9.158, 6.514], [5.962, 1.194, 1.053], [9.618, 5.939, 7.675], [10.238, 2.393, 3.412], [2.077, 7.392, 1.177], [1.942, 0.896, 2.868], [2.019, 3.117, 1.414], [3.417, 5.044, 0.07], [2.023, 2.343, 5.448], [3.534, 4.539, 5.449], [0.525, 7.035, 2.881], [8.022, 3.67, 4.824], [5.723, 0.022, 3.325], [9.083, 8.761, 7.384], [7.352, 4.282, 1.986], [6.823, 10.072, 8.872], [9.636, 2.846, 0.815], [5.856, 5.255, 4.319], [4.864, 0.888, 7.328], [1.61, 4.628, 7.062], [8.934, 3.773, 8.516], [6.907, 6.499, 1.223], [3.805, 8.725, 2.478], [7.539, 7.089, 5.906], [5.595, 2.628, 3.46], [3.994, 4.326, 7.834], [1.462, 8.999, 4.245], [1.226, 7.709, 6.709], [3.06, 6.979, 4.307], [9.928, 3.105, 6.386], [7.252, 8.97, 0.731], [7.819, 1.566, 2.766], [8.261, 9.375, 4.621], [8.874, 0.383, 0.587], [10.429, 0.445, 5.338], [7.236, 7.244, 9.037], [3.416, 8.723, 7.146], [4.723, 3.244, 0.866], [3.66, 1.089, 0.86], [3.926, 5.016, 2.353], [7.634, 4.821, 10.201], [0.967, 4.571, 4.558]], "Si": [[1.963, 3.93, 5.618], [1.317, 0.482, 9.163], [6.25, 1.391, 2.703], [4.805, 9.214, 3.595], [7.105, 8.468, 5.15], [6.521, 7.616, 0.117], [2.226, 1.504, 1.423], [0.485, 6.868, 1.23]]}}, "structure_relaxed_by_dft": {"cubic_cell_side_angstrom": 10.434, "positions_angstrom": {"Al": [[3.394, 6.827, 0.098], [6.398, 5.784, 5.908], [4.655, 9.747, 6.526], [7.454, 8.711, 7.915], [8.124, 3.357, 6.583], [0.058, 4.235, 7.808], [7.199, 0.333, 0.039], [2.605, 4.816, 8.787], [10.045, 9.374, 4.339], [8.036, 5.499, 8.526], [4.095, 5.542, 3.985], [6.521, 1.255, 8.152], [9.764, 3.899, 4.228], [0.683, 3.742, 0.545], [9.389, 1.399, 2.067], [2.252, 7.965, 2.958], [2.111, 8.122, 8.148], [9.905, 7.401, 6.689], [6.742, 3.914, 3.585], [9.039, 9.239, 1.266], [9.702, 1.24, 6.748], [2.516, 8.276, 5.511], [1.09, 1.445, 4.266], [8.389, 3.164, 10.066]], "B": [[3.932, 4.306, 1.172], [4.023, 1.279, 8.429], [4.138, 5.002, 6.708], [10.02, 6.575, 3.846], [7.258, 5.195, 1.051], [4.734, 1.895, 0.452]], "O": [[4.911, 1.741, 9.358], [9.271, 5.507, 3.622], [7.364, 1.916, 9.549], [7.823, 1.618, 6.929], [4.829, 6.152, 6.569], [9.842, 9.981, 2.653], [9.829, 7.863, 0.624], [5.902, 8.073, 4.081], [1.164, 0.966, 0.279], [9.909, 7.468, 4.885], [0.215, 5.378, 0.783], [1.122, 3.913, 9.264], [0.096, 1.037, 8.246], [7.1, 4.726, 7.143], [1.481, 9.33, 9.164], [3.941, 9.536, 4.946], [2.708, 1.116, 8.481], [2.52, 6.649, 8.974], [4.909, 7.653, 10.334], [6.331, 9.15, 6.486], [5.958, 1.194, 1.057], [9.602, 5.928, 7.664], [10.231, 2.374, 3.407], [2.062, 7.377, 1.165], [1.965, 0.881, 2.877], [2.027, 3.115, 1.43], [3.404, 5.039, 0.067], [2.032, 2.334, 5.442], [3.532, 4.536, 5.442], [0.51, 7.033, 2.865], [8.008, 3.656, 4.818], [5.708, 0.02, 3.324], [9.07, 8.763, 7.376], [7.329, 4.272, 1.992], [6.792, 10.051, 8.854], [9.617, 2.838, 0.82], [5.839, 5.247, 4.332], [4.849, 0.895, 7.303], [1.608, 4.629, 7.044], [8.917, 3.757, 8.492], [6.863, 6.486, 1.215], [3.792, 8.698, 2.456], [7.528, 7.079, 5.899], [5.581, 2.625, 3.462], [3.987, 4.294, 7.831], [1.457, 8.98, 4.236], [1.224, 7.71, 6.7], [3.053, 6.965, 4.302], [9.916, 3.094, 6.366], [7.232, 8.956, 0.731], [7.817, 1.545, 2.783], [8.255, 9.356, 4.594], [8.859, 0.386, 0.578], [10.417, 0.436, 5.334], [7.224, 7.234, 9.016], [3.416, 8.716, 7.139], [4.726, 3.247, 0.864], [3.658, 1.088, 0.846], [3.924, 5.021, 2.348], [7.631, 4.814, 10.182], [0.972, 4.563, 4.532]], "Si": [[1.966, 3.924, 5.602], [1.309, 0.49, 9.153], [6.246, 1.387, 2.708], [4.791, 9.189, 3.575], [7.097, 8.452, 5.126], [6.497, 7.608, 0.107], [2.233, 1.498, 1.432], [0.472, 6.851, 1.213]]}}, "run_times": ["melt and quench on the learned potential PET-MAD-S 1.6 (with VASP's single points, to correct its pressure), 6 runs (99 to 102 atoms): 4,167 to 7,602 s each on 4 vCPUs (AMD EPYC, Intel Xeon).", "r²SCAN+rVV10 relaxation in VASP, 6 runs (99 to 102 atoms): 200 to 423 s each on 16 vCPUs (AMD EPYC, Intel Xeon).", "r²SCAN response to a field in VASP, 4 runs (99 to 102 atoms): 650 to 1,181 s each on 16 vCPUs (AMD EPYC, Intel Xeon).", "r²SCAN+rVV10 force constants in VASP, 4 runs (99 to 102 atoms): 459 to 1,015 s each on 16 vCPUs (AMD EPYC, Intel Xeon).", "r²SCAN+rVV10 elastic constants in VASP, 6 runs (99 to 102 atoms): 536 to 787 s each on 16 vCPUs (AMD EPYC, Intel Xeon).", "HSE06 levels in VASP, 4 runs (99 to 102 atoms): 108 to 143 s each on 16 vCPUs (AMD EPYC).", "r²SCAN optical spectrum in VASP, 4 runs (99 to 102 atoms): 368 to 649 s each on 16 vCPUs (AMD EPYC, Intel Xeon).", "r²SCAN response to a field in VASP (again, by damped steps, as the Born charges had missed their sum rule) (102 atoms): 1,574 s on 16 vCPUs (AMD EPYC)."]}